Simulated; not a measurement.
{"formula": "SrCaZnBi2", "space_group": "Cmc2_1", "property": "electronic permittivity and Born charges", "method": {"name": "HSE06 perturbation theory, with the ions held, on the structure from r²SCAN+rVV10", "program": "dft", "known_error": "In our tests of HSE06 on 19 crystals without moments, the electronic permittivity was typically 2% from the measured one, and at worst 35% too low."}, "notes": ["The structure's stability wasn't tested in HSE06.", "The remaining notes are on the crystal's structure and ground state.", "Without spin–orbit coupling, the gap in r²SCAN+rVV10 of a compound of Pb, Bi or Po can be far wider than the real one, as it is in PbTe and Bi₂Te₃.", "With spin–orbit coupling a gap in r²SCAN+rVV10 is usually too narrow, so it needn't be nearer the real one than the gap without."], "caution": "Some of these results are doubtful; see the notes after them.", "values": {"electronic_permittivity": null, "refractive_index": null, "principal_refractive_indices": null, "birefringence": null, "reflectance_below_the_gap": null, "electronic_polarisability_Å3_per_formula_unit": null, "electronic_permittivity_tensor": null, "born_charges_e": null}, "structure": {"cell": {"a": 4.693, "b": 17.901, "c": 7.327}, "sites": [["Sr", "4a", 0, 0.2024, 0], ["Ca", "4a", 0, 0.0142, 0.2841], ["Zn", "4a", 0, 0.4105, 0.124], ["Bi", "4a", 0, 0.1637, 0.5214], ["Bi", "4a", 0, 0.4341, 0.5093]], "relaxed_in": "r²SCAN+rVV10", "starting_structure": "a calculated one, made by putting other elements into a structure from the Materials Project or the Crystallography Open Database and relaxing it with the learned potential PET-OMat"}, "ground_state": {"method": "r²SCAN+rVV10", "program": "dft", "energy_above_hull_meV_per_atom": 0, "magnetic_order": "none"}, "notes_on_the_results": {"notes": ["The numbers that follow are only as calculated, and are too unsure to count as results. The response to a field didn't converge with the k-points of our usual mesh, and no finer one was run.", "Electronic permittivity ε∞, with the ions held: 12.60 along a, 11.87 along b and 12.76 along c, with a mean of 12.41. Well below the gap and above the vibrations, the mean gives a refractive index of 3.523, and the birefringence is 0.126.", "Born charges in e, as means over directions: Sr +2.62 (principal values +2.02, +2.24 and +3.61), Ca +1.86 (principal values +1.27, +1.95 and +2.34), Zn +1.75 (principal values +1.45, +1.51 and +2.31), Bi1 −3.17 (principal values −3.61, −3.31 and −2.59), Bi2 −3.06 (principal values −3.28, −3.23 and −2.68).", "Where the gap without exact exchange is narrow or closed, as it is here, HSE06's electronic permittivity can be far off.", "Spin–orbit coupling closes the gap in r²SCAN+rVV10, so these values, which leave it out, may be far off."]}, "run_times": {"this_property": ["HSE06 single point (10 atoms, 36 k-points): 22 s on 16 vCPUs (AMD EPYC).", "HSE06 DFPT permittivity and Born charges with their ground state (10 atoms, 36 k-points): 18 min on 32 vCPUs (AMD EPYC).", "Together these used 9.9 vCPU-hours."]}}